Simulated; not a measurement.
{"material": "VSn₂ on GaN(000-1)", "family": "contacts to nitride semiconductors", "design": {"semiconductor": "GaN", "face": "(000-1)", "contact": "VSn2"}, "name": "VSn₂ on GaN(000-1)", "semiconductor": "GaN", "semiconductor_face": "(000-1)", "contact": "VSn2", "contact_structure": "relaxed from COD 1528218", "contact_space_group": "Fddd", "spin": "none, so any magnetic order is left out", "terminating_element": null, "segregated_element": null, "method": "Periodic cells of alternating semiconductor and contact, each with two interfaces and its own orientation of the contact, which takes the strain. The learned potential PET-MAD chose each cell's endings and arrangement. Our DFT code then relaxed all but the semiconductor's middle in r²SCAN (PAW, 480 eV). The potential searched the cell twice, on slabs with 6 and with 12 Å of the contact, and the first structure was kept unless the second was over 0.02 J/m² lower by that potential. A barrier joins r²SCAN's Fermi level to the bulk's HSE06 band edges through the electrostatic potential in that middle, with spin–orbit coupling in the valence edge. It is the named face's, and the interface energy is the mean of that face's and the opposite one's. The interface energy is against the bulk semiconductor and the strained contact, whose strain energy is the learned potential's, at the chemical potentials given, which are in the middle of any range that is left free, and against the pure element for any added atoms. That with no reservoir has each cell at the potentials that favour it least, of those that the two crystals allow. A relaxation has settled once its forces are under 0.12 eV/Å and the next step promises under 0.03 eV, or once they are under 0.35 eV/Å and two steps have gained under 0.03 eV.", "check_against_measurements": {"summary": "This method failed its comparison with measurements on such contacts. Against published electron barriers of 13 contacts on GaN and AlN, it was 1.16 eV off (root mean square), though studies of n-type and p-type layers differ by more than that among themselves. Within one study, the difference between two contacts was 1.00 eV off, which is worse than the 0.42 eV of predicting none. AlGaN₂, BN, most compounds and interface energies are unchecked. That comparison came before the search was made to favour stoichiometric faces, and a rerun of most of its cases was still worse than predicting none. The calculated gaps of GaN and AlN are 3.15 and 5.61 eV, against a measured 3.43 (Liu et al., MRS Proceedings) and 6.02 (Physical Review B 82, 075208, 2010). So these values are this method's, and aren't known to be a real contact's.", "properties": {}}, "notes": ["with one cell, the barrier is that of the arrangement found, and another search could give a different one", "on this polar face the barrier is rough, as the potential's slope in the semiconductor's middle is followed in a straight line to the face", "every interface is clean and at 0 K; the search lets the outer 3 to 4 Å of each crystal mix, which for a reactive metal can take up most or all of the contact, as that may be only 11 Å thick", "the search is short and can miss the lowest arrangement, and the barriers have no image lowering or band bending", "the k-mesh is shifted to leave out the zone's centre, so states at a band's very edge aren't sampled; a negative barrier means that the Fermi level lies in the band, and its size is rough", "VASP supplied the band edges' small steps from the k-mesh to the true extrema, and the spin–orbit shift", "in choosing the cells, any more or less N than a stoichiometric face has was priced at whichever end of the semiconductor's range of chemical potentials favours it least", "the search could add or remove outer atoms, so the element that meets the contact needn't be the one that usually ends this face"], "electron_barrier_eV": null, "hole_barrier_eV": null, "hse06_band_gap_eV": 3.15, "interface_energy_J_per_m2": 1.3, "interface_energy_with_no_reservoir_J_per_m2": 1.35, "values_are": "means over the cells", "cells_without_a_result": 0, "barrier_standard_error_eV": null, "barrier_standard_error_is": null, "chemical_potentials_against_the_elements_eV": {"Ga": -0.65, "N": -0.65, "V": -0.15, "Sn": -0.08}, "cells": [{"contact_face": "(001)", "contact_strains_percent": [1.6, 0.3], "area_angstrom2": 26.4, "formula": "Ga27N27Sn18V8", "electron_barrier_eV": null, "hole_barrier_eV": null, "interface_energy_J_per_m2": 1.3, "rough_electron_barrier_at_the_opposite_face_eV": null, "k_mesh": [6, 6, 1], "largest_force_eV_per_angstrom": 0.104, "relaxation_settled": true, "thickest_mixed_layer_angstrom": 0.0, "contact_atoms": 26, "contact_atoms_over_3.6_angstrom_from_the_semiconductors": 21, "structure_from_the_learned_potential": {"lattice_angstrom": [[4.783, 2.761, 0.0], [-4.783, 2.761, 0.0], [-1.563, 0.933, 44.644]], "species": ["Sn", "V", "V", "Sn", "Sn", "Sn", "Ga", "Ga", "Ga", "N", "N", "N", "Ga", "Ga", "Ga", "N", "N", "N", "Ga", "Ga", "Ga", "N", "N", "N", "Ga", "Ga", "Ga", "N", "N", "N", "Ga", "Ga", "Ga", "N", "N", "N", "Ga", "Ga", "Ga", "N", "N", "N", "Ga", "Ga", "Ga", "N", "N", "N", "Ga", "Ga", "Ga", "N", "N", "N", "Ga", "Ga", "Ga", "N", "N", "N", "Sn", "Sn", "Sn", "V", "V", "Sn", "Sn", "Sn", "Sn", "V", "V", "Sn", "Sn", "Sn", "Sn", "V", "V", "Sn", "Sn", "Sn"], "cartesian_positions_angstrom": [[0.781, 1.389, -16.59], [0.746, 4.158, -15.735], [3.19, 2.748, -15.694], [-1.621, 2.751, -15.122], [1.543, 2.718, -13.455], [0.017, 0.074, -13.445], [1.6, 2.766, -10.794], [-0.003, 5.51, -10.787], [-1.595, 2.758, -10.382], [1.579, 0.926, -10.078], [3.191, 3.661, -10.065], [0.016, 3.683, -10.065], [1.572, 0.93, -8.074], [3.189, 3.653, -8.067], [0.022, 3.69, -8.066], [-1.595, 2.758, -7.511], [4.784, 2.758, -7.463], [1.595, 2.756, -7.462], [-1.594, 2.761, -5.507], [0.001, -0.001, -5.487], [1.595, 2.76, -5.486], [-3.185, 3.678, -4.888], [3.189, 3.684, -4.888], [-0.003, 3.678, -4.889], [-3.188, 3.682, -2.917], [3.188, 3.682, -2.917], [0.0, 3.682, -2.917], [-1.594, 2.761, -2.277], [0.0, 0.0, -2.277], [1.594, 2.761, -2.277], [-1.594, 2.761, -0.32], [0.0, 0.0, -0.32], [1.594, 2.761, -0.32], [-3.188, 3.682, 0.32], [3.188, 3.682, 0.32], [0.0, 3.682, 0.32], [-3.188, 3.682, 2.277], [3.188, 3.682, 2.277], [0.0, 3.682, 2.277], [-1.594, 2.761, 2.917], [0.0, 0.0, 2.917], [1.594, 2.761, 2.917], [-1.594, 2.764, 4.871], [0.001, 0.003, 4.872], [1.595, 2.764, 4.872], [-3.189, 3.684, 5.507], [3.189, 3.684, 5.506], [-0.0, 3.684, 5.505], [-1.592, 0.925, 7.462], [-0.001, 3.686, 7.461], [-3.188, 3.684, 7.465], [1.594, 2.771, 8.09], [-1.59, 2.762, 8.097], [4.778, 2.761, 8.096], [1.594, 2.704, 10.045], [0.057, 0.038, 10.058], [-1.648, 2.801, 10.059], [-1.584, 0.924, 10.658], [-0.009, 3.687, 10.662], [1.595, 0.929, 10.699], [3.045, 3.695, 12.759], [0.143, 3.692, 12.769], [-3.173, 3.688, 14.362], [-0.79, 2.285, 14.932], [3.992, 2.337, 14.976], [1.594, 3.688, 15.877], [-1.569, 3.682, 17.306], [-0.004, 0.937, 17.317], [1.604, 3.689, 18.869], [1.605, 0.929, 19.589], [-0.792, 2.312, 19.675], [-0.787, 5.072, 20.393], [0.814, 2.296, 21.945], [-2.39, 2.327, 21.945], [3.992, 2.313, 23.497], [1.6, 3.695, 24.212], [1.599, 0.928, 24.304], [-0.789, 2.313, 25.028], [-3.983, 2.291, 26.573], [2.398, 2.326, 26.566]]}, "structure_relaxed_in_r2scan": {"lattice_angstrom": [[4.783, 2.761, 0.0], [-4.783, 2.761, 0.0], [-1.554, 0.907, 44.68]], "species": ["Sn", "V", "V", "Sn", "Sn", "Sn", "Ga", "Ga", "Ga", "N", "N", "N", "Ga", "Ga", "Ga", "N", "N", "N", "Ga", "Ga", "Ga", "N", "N", "N", "Ga", "Ga", "Ga", "N", "N", "N", "Ga", "Ga", "Ga", "N", "N", "N", "Ga", "Ga", "Ga", "N", "N", "N", "Ga", "Ga", "Ga", "N", "N", "N", "Ga", "Ga", "Ga", "N", "N", "N", "Ga", "Ga", "Ga", "N", "N", "N", "Sn", "Sn", "Sn", "V", "V", "Sn", "Sn", "Sn", "Sn", "V", "V", "Sn", "Sn", "Sn", "Sn", "V", "V", "Sn", "Sn", "Sn"], "cartesian_positions_angstrom": [[0.76, 1.397, -16.604], [0.774, 4.154, -15.752], [3.138, 2.791, -15.71], [-1.629, 2.786, -15.096], [1.512, 2.706, -13.461], [0.011, 0.098, -13.467], [1.605, 2.783, -10.83], [-0.014, 5.503, -10.832], [-1.596, 2.763, -10.431], [1.57, 0.934, -10.092], [3.197, 3.667, -10.057], [0.018, 3.683, -10.058], [1.575, 0.931, -8.107], [3.193, 3.66, -8.089], [0.022, 3.689, -8.09], [-1.596, 2.763, -7.492], [4.788, 2.76, -7.461], [1.599, 2.757, -7.461], [-1.594, 2.761, -5.512], [0.003, -0.001, -5.497], [1.596, 2.759, -5.497], [-3.185, 3.68, -4.884], [3.19, 3.683, -4.886], [-0.0, 3.679, -4.886], [-3.188, 3.682, -2.917], [3.188, 3.682, -2.917], [0.0, 3.682, -2.917], [-1.594, 2.761, -2.277], [0.0, 0.0, -2.277], [1.594, 2.761, -2.277], [-1.594, 2.761, -0.32], [0.0, 0.0, -0.32], [1.594, 2.761, -0.32], [-3.188, 3.682, 0.32], [3.188, 3.682, 0.32], [0.0, 3.682, 0.32], [-3.188, 3.682, 2.277], [3.188, 3.682, 2.277], [0.0, 3.682, 2.277], [-1.594, 2.761, 2.917], [0.0, 0.0, 2.917], [1.594, 2.761, 2.917], [-1.594, 2.763, 4.881], [0.0, 0.001, 4.881], [1.594, 2.762, 4.881], [-3.188, 3.683, 5.501], [3.188, 3.683, 5.498], [-0.0, 3.683, 5.498], [-1.593, 0.923, 7.464], [-0.002, 3.684, 7.464], [-3.189, 3.684, 7.468], [1.594, 2.77, 8.084], [-1.592, 2.761, 8.085], [4.779, 2.761, 8.084], [1.594, 2.708, 10.049], [0.051, 0.034, 10.055], [-1.65, 2.794, 10.056], [-1.58, 0.922, 10.659], [-0.018, 3.684, 10.655], [1.592, 0.927, 10.694], [3.029, 3.689, 12.768], [0.165, 3.68, 12.76], [-3.192, 3.688, 14.277], [-0.798, 2.328, 14.939], [3.988, 2.285, 14.979], [1.6, 3.685, 15.871], [-1.583, 3.665, 17.318], [-0.007, 0.945, 17.31], [1.599, 3.686, 18.854], [1.591, 0.929, 19.606], [-0.788, 2.301, 19.699], [-0.792, 5.063, 20.363], [0.808, 2.294, 21.962], [-2.394, 2.319, 21.962], [3.992, 2.307, 23.553], [1.598, 3.681, 24.222], [1.598, 0.934, 24.318], [-0.794, 2.307, 25.077], [-3.976, 2.287, 26.598], [2.393, 2.33, 26.606]]}}], "notes_on_the_results": {"why_null": "Values of electron_barrier_eV, hole_barrier_eV, barrier_standard_error_eV, barrier_standard_error_is and rough_electron_barrier_at_the_opposite_face_eV that aren't known to be sound are left out."}, "run_times": ["structure search with the learned potential PET-MAD, 2 runs (72 to 80 atoms): 366 to 478 s each on 16 vCPUs (AMD EPYC, Intel Xeon).", "r²SCAN relaxation in our DFT code (80 atoms): 252 s on 16 vCPUs (AMD EPYC).", "r²SCAN single point in our DFT code (80 atoms): 805 s on 16 vCPUs (Intel Xeon).", "structure search with the learned potential PET-MAD (74 atoms): 380 s on 16 vCPUs (Intel Xeon)."]}